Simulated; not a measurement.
{"formula": "Hg2OsCl8", "space_group": "C2/m", "property": "effective masses", "method": {"name": "r²SCAN+rVV10 without spin–orbit coupling or phonons, as the bare bands' conductivity masses, averaged over each edge's carriers at 300 K", "program": "The DFT code and BoltzTraP2 26.3.1"}, "notes": ["A carrier's mass is the harmonic mean over directions.", "The distance to the next band is the least at one k-point, among the states within 0.1 eV of the edge.", "Spin–orbit coupling on its heavy atoms can change the masses markedly.", "The moments are held in their order, which a real crystal may have lost at 300 K. Another order, even of nearly the same energy, can halve or double a heavy mass.", "Values are capped at 50 mₑ. A heavier mass is only rough, and the interpolation's noise can make it far too light.", "The remaining notes are on the crystal's structure and ground state.", "Without a U, the gap in r²SCAN+rVV10 of a compound with moments on an open d shell can be several times too narrow.", "With spin–orbit coupling a gap in r²SCAN+rVV10 is usually too narrow, so it needn't be nearer the real one than the gap without.", "The magnetic orders were compared without spin–orbit coupling, which is strong on Os, and can change which is lowest.", "r²SCAN+rVV10 can choose the wrong magnetic order, or give one to a crystal that really has none."], "caution": "Some of these results are doubtful; see the notes after them.", "structure": {"cell": {"a": 11.342, "b": 8.893, "c": 6.574, "beta": 116.73}, "sites": [["Hg", "4i", 0.3386, 0, 0.4965], ["Os", "2a", 0, 0, 0], ["Cl", "4i", 0.1108, 0, 0.7847], ["Cl", "4i", 0.5557, 0, 0.8059], ["Cl", "8j", 0.1486, 0.1796, 0.2418]], "relaxed_in": "r²SCAN+rVV10", "starting_structure": "a calculated one from the Alexandria database"}, "values": {"electron_mass_mₑ": 47, "electron_masses_by_direction_mₑ": {"at 4° from a": 19, "at 4° from the normal to the ab plane": "over 50", "along b": "over 50"}, "electron_density_of_states_mass_mₑ": 18, "effective_density_of_conduction_states_at_300_K_per_cm3": 2e+21, "distance_to_the_next_conduction_band_of_its_spin_eV": 0.02, "hole_mass_mₑ": 4.2, "hole_masses_by_direction_mₑ": {"at 8° from the normal to the bc plane": 2.2, "at 8° from c": 6.4, "along b": 10}, "hole_density_of_states_mass_mₑ": 4.6, "effective_density_of_valence_states_at_300_K_per_cm3": 2.4e+20, "distance_to_the_next_valence_band_of_its_spin_eV": 0.06}, "ground_state": {"method": "r²SCAN+rVV10", "program": "dft", "energy_above_hull_meV_per_atom": 50, "magnetic_order": "antiferromagnetic"}, "notes_on_the_results": {"notes": ["Electrons: 18.6 mₑ at 4° from a, 170 at 4° from the normal to the ab plane and 250 along b, with a harmonic mean of 47.1. Their density-of-states mass, with all bands and valleys, is 18.4 mₑ. At the edge's own wavevector, the next band of its spin lies 0.06 eV higher. Among the states within 0.1 eV of the edge, that vertical distance falls to about 0.02 eV.", "The gap of these bands, 1.27 eV, is well under HSE06's, 2.31, so their edges may be other states than the real ones, or have other shapes.", "The magnetic cell is twice as large as the crystal's primitive cell. That folds the bands, so the next band can be the same one, brought from another wavevector.", "The remaining notes are on the crystal's structure and ground state.", "The crystal's relaxation moved far from the starting structure.", "By the formula's charges, its Os has four 5d electrons, and in an octahedron spin–orbit coupling usually leaves such an ion with no moment (J = 0). So the real crystal may well have no moments on Os, and no order of them. In our tests K₂OsBr₆ and Ba₂YIrO₆ kept their moments even with the coupling, though both are really non-magnetic (Warzanowski et al., doi:10.1103/PhysRevB.108.125120, 2023; and Hammerath et al., arXiv:1707.06027, 2017)."], "on_the_method": {"known_error": "We have no test on magnets or on bands as narrow as its electrons' and holes', whose masses depend strongly on the functional, and whose real carriers often hop as small polarons."}}, "run_times": {"this_property": ["r²SCAN+rVV10 single point with band energies, 5 runs (22 atoms, 72 k-points, spin-polarised): from 19 s (bands at 32 k-points) to 3.5 min (bands at 320 k-points) on 16 vCPUs, summing to 10 min.", "BoltzTraP2, band interpolation and Boltzmann transport (22 atoms, 12 bands, 279 irreducible k-points): 4 s on 4 vCPUs (Intel Xeon).", "Together these used 2.7 vCPU-hours."]}}